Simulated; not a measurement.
{"formula": "B2O3", "space_group": "Cmc2_1", "property": "electric field gradients and quadrupole couplings", "method": {"name": "r²SCAN", "program": "dft", "known_error": "In our tests on 74 crystals, 83 quadrupole couplings of various elements lay typically 10% from the measured ones, and within 25% four times in five, though small ones can be far off."}, "notes": ["The gradients are for atoms at rest. Vzz is the tensor's principal value of largest size. A coupling is the size of eQVzz/h, for the isotope's tabulated quadrupole moment Q (Stone, IAEA, INDC(NDS)-0833, 2021). A site's number counts its element's sites in the structure's order.", "The remaining notes are on the crystal's structure and ground state.", "The measured crystal that matches it was made under high pressure, and may be only metastable at normal pressure.", "A real form can lie above another if it is made at high pressure or temperature. DFT can also misrank two forms, as r²SCAN puts rutile above anatase, and hcp Co above bcc.", "The gap in r²SCAN is typically 20 to 30% too narrow, by our tests."], "caution": "The crystal's structure or ground state is in some doubt; see the notes after the results.", "values": {"sites": {"B": {"Vzz_1e21_V_per_m2": -1.05, "asymmetry": 0.22, "Vzz_axis": "towards a neighbouring O", "isotope": "11B", "quadrupole_coupling_size_MHz": 1.03, "highest_NQR_line_MHz": 0.52}, "O1": {"Vzz_1e21_V_per_m2": 11.8, "asymmetry": 0.2, "isotope": "17O", "quadrupole_coupling_size_MHz": 7.3, "highest_NQR_line_MHz": 2.17}, "O2": {"Vzz_1e21_V_per_m2": -13.8, "asymmetry": 0.05, "isotope": "17O", "quadrupole_coupling_size_MHz": 8.54, "highest_NQR_line_MHz": 2.56}}}, "structure": {"cell": {"a": 7.809, "b": 4.617, "c": 4.132}, "sites": [["B", "8b", 0.1651, 0.1591, 0], ["O", "4a", 0, 0.2453, 0.9325], ["O", "8b", 0.2091, 0.1304, 0.3505]], "relaxed_in": "r²SCAN", "starting_structure": "a measured one from the Crystallography Open Database"}, "ground_state": {"method": "r²SCAN", "program": "dft", "energy_above_hull_meV_per_atom": 11, "magnetic_order": "none"}, "notes_on_the_results": {"notes": ["By Löwdin's projections, B's p orbital along the axis of Vzz holds 0.61 electrons, and the two across it 0.56 each on average. These counts move charge from anions to cations, so they compare only between sites with like neighbours, and to about 0.03 electron. In our tests an imbalance of under 0.2 electron followed the gradient poorly.", "The remaining notes are on the crystal's structure and ground state.", "The crystal lies 11 meV per atom above another structure of this formula, a measured one (COD 1510796) in space group P3_121."]}, "run_times": {"this_property": ["r²SCAN single point with electric field gradients (10 atoms, 504 k-points): 8 s on 4 vCPUs (AMD EPYC).", "r²SCAN single point (10 atoms, 504 k-points): 10 s on 4 vCPUs (AMD EPYC).", "Together these used 72 vCPU-seconds."]}}